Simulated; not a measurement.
{"formula": "K2C4O2S2·2H2O", "space_group": "P2_1/c", "property": "large polarons", "method": {"name": "r²SCAN+rVV10, by Fröhlich's model and Feynman's solution of it, from the band masses, the Born charges and the vibrations at Γ, with the response to a field in r²SCAN", "program": "dft", "known_error": "In our tests on six simple semiconductors and halides, the electrons' coupling lay within 20% of the value that follows from measurements in five (listed by Devreese, arXiv:cond-mat/0004497) and was half of it in CuCl (whose measured phonon we took from memory), and holes, edges of d or f bands and compounds of Pb, Bi or Po weren't tested."}, "notes": ["Masses are in electron masses, at the polar phonons' energy from each band edge, and α is the Fröhlich coupling. The model leaves out short-range forces, which can trap a carrier whatever its α.", "Here k is in the reciprocal vectors of the cell that is given.", "The remaining notes are on the crystal's structure and ground state.", "The gap in r²SCAN+rVV10 is typically 20 to 30% too narrow, by our tests."], "structure": {"cell": {"a": 7.243, "b": 8.285, "c": 8.076, "beta": 112.66}, "sites": [["K", "4e", 0.1242, 0.1564, 0.2306], ["H", "4e", 0.1913, 0.5636, 0.0744], ["H", "4e", 0.2168, 0.7614, 0.6358], ["C", "4e", 0.3495, 0.0246, 0.9608], ["C", "4e", 0.4967, 0.0455, 0.8788], ["O", "4e", 0.1155, 0.6626, 0.0622], ["O", "4e", 0.1697, 0.056, 0.9157], ["S", "4e", 0.4953, 0.1161, 0.6847]], "relaxed_in": "r²SCAN+rVV10", "starting_structure": "a calculated one from the Materials Cloud three-dimensional crystals database, as copied in the data set Massive Atomic Diversity"}, "values": {"electron_frohlich_coupling": 3.09, "electron_polaron_binding_meV": 113, "electron_polaron_mass_m_e": 1.8, "hole_frohlich_coupling": 3.07, "hole_polaron_binding_meV": 111, "hole_polaron_mass_m_e": 1.9, "mean_longitudinal_polar_phonon_meV": 35}, "ground_state": {"method": "r²SCAN+rVV10", "program": "dft", "energy_above_hull_meV_per_atom": 180, "magnetic_order": "none"}, "notes_on_the_results": {"notes": ["ε∞ is 3.46 and ε₀ is 5.85, and 1/ε∞ − 1/ε₀, as a mean over directions, is 0.123. The longitudinal polar modes that screen most lie between 14 and 158 meV. One mean stands for them only roughly.", "Electrons, at the zone-boundary point k = (0.5, 0, 0): the conductivity mass is 0.63, and α uses ⟨√m⟩² = 1.1. Summed over the polar modes, α is 3.09, and with a mean phonon of 35 meV the length √(ħ/2mω) is 9.9 Å. The polaron is bound by 113 meV, and its mass is 1.8. With the band's anisotropy, the coupling adds to the polaron's mass, to first order, as α = 4.64 would in a round band. By direction and band, the masses run from about 0.24 to 53 or more, so one mass stands for them only roughly. Many carriers would lie further from the edge than the band was followed, so the conductivity mass and the polaron's mass are rough. At 0.47 Å⁻¹ from this edge the band is still within 0.03 eV of it, so these carriers' values are rough.", "Holes, at the zone-boundary point k = (0.5, 0, 0): the conductivity mass is 0.81, and α uses ⟨√m⟩² = 1.1. Summed over the polar modes, α is 3.07, and with a mean phonon of 35 meV the length √(ħ/2mω) is 9.9 Å. The polaron is bound by 111 meV, and its mass is 1.9. With the band's anisotropy, the coupling adds to the polaron's mass, to first order, as α = 3.98 would in a round band. By direction and band, the masses run from about 0.31 to 5.0 or more, so one mass stands for them only roughly.", "Each band within 0.12 eV of an edge is calculated out to 0.4 Å⁻¹ from it, and interpolated smoothly between the calculated directions. The conductivity mass is from the carriers' mean squared speed in those bands, by Boltzmann's weights. Their kT is set to two fifths of the phonons' energy, so that a parabolic band's current would be carried at that energy.", "For the coupling and the range of masses, a band is taken as a parabola in each direction, which understates α and the polaron's mass where it flattens further out. Where it doesn't reach the phonons' energy, the parabola is fitted where it comes nearest to that, and is rough. In the coupling, a split-off band counts by its Boltzmann factor at 300 K, or is left out if it's over 0.04 eV away and flat in some direction. A polaron's mass is the conductivity mass times the factor that Feynman's whole solution gives for the ellipsoid that best fits its band."]}, "run_times": {"this_property": ["r²SCAN+rVV10 finite-difference Γ-point phonons with their ground state (32 atoms, 40 k-points): 6.2 min on 16 vCPUs (Intel Xeon).", "r²SCAN DFPT permittivity and Born charges with their ground state (32 atoms, 40 k-points, further k-points of its own for the field's response): 91 s on 16 vCPUs (Intel Xeon).", "r²SCAN+rVV10 single point with band energies, 3 runs (32 atoms, 24 k-points): from 4 s (bands at 10 k-points) to 34 s (bands at 105 k-points) on 16 vCPUs, summing to 44 s.", "r²SCAN+rVV10 single point with band energies (32 atoms, 24 k-points, bands at 309 k-points): 25 s on 16 vCPUs (Intel Xeon).", "Together these used 2.4 vCPU-hours."]}}